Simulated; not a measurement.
{"formula": "MgPt2Zn", "space_group": "I4/mmm", "property": "Bader charges", "method": {"name": "r²SCAN, with Bader's analysis of the density", "program": "our DFT code", "known_error": "In our tests on over 100 crystals, our DFT code's and VASP's mean charges of an element differed by 0.01 e in the median, and by about 0.3 e at most, in perchlorates, where our DFT code's match a calculation with all the electrons."}, "notes": ["A Bader charge is not an oxidation state: in a salt it's usually smaller, and in an alloy it also counts how the atoms share the space.", "Our own script averages the atoms' charges, and gives any maximum of the density on a bond between two like atoms of a non-metal or metalloid to those atoms.", "Electrons between the atoms, as in an electride, count as an atom's unless the density has a maximum there.", "The values leave out spin–orbit coupling."], "caution": "The crystal's structure or ground state is in some doubt; see the notes after the results.", "values": {"mean_charges_e": {"Mg": 1.63, "Pt": -1.09, "Zn": 0.54}, "mean_basin_volumes_Å3": {"Mg": 4.9, "Pt": 21.4, "Zn": 11.2}}, "structure": {"cell": {"a": 4.085, "c": 7.062}, "sites": [["Mg", "2a", 0, 0, 0], ["Pt", "4d", 0, 0.5, 0.25], ["Zn", "2b", 0, 0, 0.5]], "relaxed_in": "r²SCAN", "starting_structure": "a calculated one from the Open Quantum Materials Database"}, "ground_state": {"method": "r²SCAN", "program": "our DFT code", "energy_above_hull_meV_per_atom": 0, "magnetic_order": "none"}, "notes_on_the_results": {"notes": ["The remaining notes are on the crystal's structure and ground state.", "Learned potentials relaxed some other structures of this formula and put them higher, and DFT didn't calculate them, so one may still be lower."]}, "run_times": {"this_property": ["Our DFT code, r²SCAN single point with Bader charges (4 atoms, 3,456 k-points): 21 s on 4 vCPUs (Intel Xeon)."]}}